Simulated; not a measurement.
{"formula": "TlBiS2", "space_group": "R-3m", "property": "point defect", "of": {"defect": "Pb on Bi's site"}, "method": {"name": "HSE06 supercell at one k-point, with the atoms held where r²SCAN+rVV10 left them after a search in PBEsol, and corrected for its size", "program": "VASP 6.6.1, with our DFT code for the band gap and the permittivities, and pydefect 0.10.1 for the correction"}, "notes": ["Charges from +1 to −1 were calculated, in a supercell of 48 atoms whose images lie 11.3 Å apart. There, at one mean-value k-point, away from Γ, VASP relaxed eight defect structures with PBEsol, and then, with r²SCAN+rVV10, the best at each charge that the defect held. A relaxation stops, often at its first step in the second functional, once it is predicted to gain under 4 meV more in the first or 8 meV in the second, and that gain is counted. One that runs out of steps may have up to 50 meV left. The size correction (after Kumagai and Oba) uses a static permittivity of 63 to 101 by axis.", "Spin–orbit coupling is left out, and could move a level in the 6p shell of Pb by half an eV or more, though hardly one in its 6s shell.", "Only the nearest neighbours are listed, so longer bonds may be left out.", "A shallow level's depth isn't the hybrid's own, since the model takes its mass and permittivity from the study in r²SCAN.", "The remaining notes are on the crystal's structure and ground state.", "The ground state's two gaps alone don't show whether spin–orbit coupling has inverted the bands.", "Without spin–orbit coupling, the gap in r²SCAN+rVV10 of a compound of Pb, Bi or Po can be far wider than the real one, as it is in PbTe and Bi₂Te₃.", "With spin–orbit coupling a gap in r²SCAN+rVV10 is usually too narrow, unless the bands are inverted, so it needn't be nearer the real one than the gap without."], "structure": {"cell": {"a": 4.095, "c": 22.098}, "sites": [["Tl", "3a", 0, 0, 0], ["Bi", "3b", 0, 0, 0.5], ["S", "6c", 0, 0, 0.2376]], "relaxed_in": "r²SCAN+rVV10", "starting_structure": "a measured one from the Crystallography Open Database"}, "values": {"host_band_gap_eV": 0.83, "stable_charges": [0, -1], "transition_levels": [{"charges": "0/-1", "above_valence_band_eV": 0.0, "below_conduction_band_eV": 0.83, "kind": "shallow acceptor"}]}, "ground_state": {"method": "r²SCAN+rVV10", "program": "our DFT code", "energy_above_hull_meV_per_atom": 0, "magnetic_order": "none"}, "notes_on_the_results": {"notes": ["VASP then ran HSE06 on two of the defect's structures and on the perfect cell, with the atoms held. Those are the states that were stable in r²SCAN or might become so, and the hybrid hasn't tested any other charge. The valence-band top is the perfect cell's highest level, moved by r²SCAN's step from its k-point to the true top, and the gap of 0.8 eV is HSE06's by our DFT code. These values leave out spin–orbit coupling, which narrows the ground state's gap by 0.52 eV.", "As the Fermi level rises through the gap, the defect's charge goes from 0 to −1. (0/−1) is shallow: no deeper state of its hole was found, and a hydrogen-like model with a calculated band mass of 0.24 free-electron masses binds it by under 0.01 eV. No positive state was found to be stable in the gap.", "Counting from the valence-band top, the study from r²SCAN+rVV10's energies, in the same gap, has (0/−1) shallow, under 0.01 eV from the valence-band top by a hydrogen-like model.", "At a charge of −1, it has 6 S at 2.93 Å, where Bi had 6 S at 2.84 Å."], "on_the_method": {"known_error": "Only two deep acceptors' levels were checked, which were 0.06 and 0.13 eV deeper than measured."}}, "run_times": {"this_property": ["Our DFT code, r²SCAN single point, 2 runs (4 atoms): 3 s (100 k-points) and 3 s (392 k-points) on 4 vCPUs (AMD EPYC).", "Our DFT code, r²SCAN single point with band energies, 2 runs (4 atoms, 256 k-points): 3 s (bands at 14 k-points) and 5 s (bands at 150 k-points) on 4 vCPUs (AMD EPYC).", "Our DFT code, HSE06 single point with band energies (4 atoms, 196 k-points, bands at 1 k-point): 44 s on 16 vCPUs (Intel Xeon).", "Our DFT code, r²SCAN single point with band energies (4 atoms, 196 k-points, bands at 4 k-points): 7 s on 4 vCPUs (Intel Xeon).", "Our DFT code, r²SCAN DFPT Γ-point phonons, permittivity and Born charges with their ground state (4 atoms, 392 k-points, further k-points of its own for the field's response): 30 s on 16 vCPUs (Intel Xeon).", "Our DFT code, r²SCAN DFPT Γ-point phonons with their ground state (4 atoms, 1,728 k-points): 38 s on 16 vCPUs (Intel Xeon).", "pydefect, finite-size charge corrections, 10 runs: 2 to 3 s each on 4 vCPUs, summing to 24 s.", "Its runs, timed or not, include those on the perfect crystal, and the semilocal search for the defect's structures."]}}